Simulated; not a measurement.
{"formula": "TlV(SO4)2", "space_group": "P-3", "property": "magnetic ground state among collinear orders", "method": {"name": "r²SCAN+U (U = 1 eV on V)", "program": "dft", "known_error": "On oxides and halides with a U in our tests, it told rightly whether a magnet has a net moment or is an antiferromagnet in 158 of 184, missed measured ordered moments by 0.3 μB on average, and gave an order to 10 of 11 that really have none. Its competing phases and elements may have used any of our builds. Put on one zero, their energies agreed within 0.13 meV per atom in nine of ten, but about one magnetic run in fifty ended in another state."}, "notes": ["The moments are spins alone, and a site's is that within a sphere whose radius is about 0.4 of its atom's shortest bond.", "The values with spin–orbit coupling rest on a further run, with no atom moved and the spins started along c. All the others leave it out.", "In our tests on oxides, the gap in r²SCAN with a U missed measured ones by 0.5 eV on average, and was about as often too wide as too narrow."], "caution": "Some of these results are doubtful; see the notes after them.", "structure": {"cell": {"a": 4.844, "c": 8.366}, "sites": [["Tl", "1a", 0, 0, 0], ["V", "1b", 0, 0, 0.5], ["S", "2d", "1/3", "2/3", 0.2975], ["O", "2d", "1/3", "2/3", 0.1236], ["O", "6g", 0.065, 0.3607, 0.3576]], "relaxed_in": "r²SCAN+U (U = 1 eV on V)", "starting_structure": "a calculated one from the Alexandria database"}, "values": {"magnetic_order": "ferromagnetic", "kind_of_order_is_decided_in_this_method": false, "net_moment_μB_per_formula_unit": 2.0, "magnetisation_T": 0.14, "site_moments_μB": {"V": 1.58}, "with_spin_orbit": {"sizes_of_spin_moments_μB": {"V": 1.57}, "net_spin_moment_μB_per_formula_unit": 2.0}, "without_it_on_the_same_k_points": {"sizes_of_spin_moments_μB": {"V": 1.58}, "net_spin_moment_μB_per_formula_unit": 2.0}, "list_of_orders": [{"order": "spins opposed in none of the V–V pairs at 4.84 Å and all at 8.37 Å", "energy_meV_per_magnetic_atom": 0.0}, {"order": "parallel spins", "energy_meV_per_magnetic_atom": 0}, {"order": "spins opposed in 2/3 of the V–V pairs at 4.84 Å and all at 8.37 Å", "energy_meV_per_magnetic_atom": 0.8}, {"order": "spins opposed in 2/3 of the V–V pairs at 4.84 Å and none at 8.37 Å", "energy_meV_per_magnetic_atom": 0.8}]}, "ground_state": {"method": "r²SCAN+U", "program": "dft", "energy_above_hull_meV_per_atom": 0}, "notes_on_the_results": {"notes": ["By their coarse meshes of k-points, the list's energies can be several meV off.", "The lowest orders that were compared lie within 1 meV per magnetic atom of each other, so in this method the crystal would order only below about 10 K, if at all, unless other pairs of spins couple more strongly.", "The magnetic order is undecided, since the lowest states are too close to rank with confidence. One of them has opposed spins and no net moment, and the values are for another.", "This is the lowest state found from five collinear starts. The list's distances and energies, per V, are from rougher runs with fewer k-points, on the structure relaxed from parallel spins. With the full k-points, and relaxed only where that promised a gain, the best other state lies within 0.1 meV per V of it. In the rougher runs, an opposed order at +0.8 meV per V has a gap in r²SCAN+U that is 0.18 eV wider than parallel spins'. The list leaves out the state without moments, which lies at +2081.", "The electrons with a U may settle in several states, and this is the lowest that a search found in this cell."]}}